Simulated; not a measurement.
{"formula": "Li3MnTeO6", "space_group": "C2", "property": "effective masses", "method": {"name": "r²SCAN+U without spin–orbit coupling or phonons, as the bare bands' conductivity masses, averaged over each edge's carriers at 300 K", "program": "The DFT code and BoltzTraP2 26.3.1"}, "notes": ["A carrier's mass is the harmonic mean over directions.", "The distance to the next band is the least at one k-point, among the states within 0.1 eV of the edge.", "The moments are held in their order, which a real crystal may have lost at 300 K. Another order, even of nearly the same energy, can halve or double a heavy mass.", "Values are capped at 50 mₑ. A heavier mass is only rough, and the interpolation's noise can make it far too light.", "These masses can depend strongly on the U, and with the same U two codes differed by a quarter in one of our tests. Real carriers in such a crystal may hop as small polarons, which are left out.", "The remaining notes are on the crystal's structure and ground state.", "In our tests on oxides, the gap in r²SCAN with a U missed measured ones by 0.5 eV on average, and was about as often too wide as too narrow.", "r²SCAN+U can choose the wrong magnetic order, or give one to a crystal that really has none."], "caution": "Some of these results are doubtful; see the notes after them.", "values": {"electron_mass_mₑ": 14, "electron_masses_by_direction_mₑ": {"along b": 5.5, "at 12° from [101]": 41, "at 10° from [10−1]": "over 50"}, "electron_density_of_states_mass_mₑ": 23, "effective_density_of_conduction_states_at_300_K_per_cm3": 2.9e+21, "distance_to_the_next_conduction_band_of_its_spin_eV": 0.87, "hole_mass_mₑ": 12, "hole_masses_by_direction_mₑ": {"along a": 4.5, "along b": "over 50", "normal to the ab plane": "over 50"}, "hole_density_of_states_mass_mₑ": 15, "effective_density_of_valence_states_at_300_K_per_cm3": 1.5e+21, "distance_to_the_next_valence_band_of_its_spin_eV": 0.89}, "structure": {"cell": {"a": 5.421, "b": 8.6, "c": 5.264, "beta": 113.22}, "sites": [["Li", "2a", 0, 0, 0], ["Li", "2a", 0, 0.3803, 0], ["Li", "2b", 0, 0.8524, 0.5], ["Mn", "2b", 0, 0.5271, 0.5], ["Te", "2b", 0, 0.1833, 0.5], ["O", "4c", 0.2011, 0.3587, 0.7273], ["O", "4c", 0.2227, 0.0289, 0.736], ["O", "4c", 0.2335, 0.183, 0.2997]], "relaxed_in": "r²SCAN+U (U = 1.7 eV on Mn)", "starting_structure": "a calculated one from the Open Quantum Materials Database"}, "ground_state": {"method": "r²SCAN+U", "program": "dft", "energy_above_hull_meV_per_atom": 18, "magnetic_order": "antiferromagnetic"}, "notes_on_the_results": {"notes": ["Electrons: 5.55 mₑ along b, 40.8 at 12° from [101] and 220 at 10° from [10−1], with a harmonic mean of 14.3. Their density-of-states mass, with all bands and valleys, is 23.5 mₑ. At the edge's own wavevector, the next band of its spin lies 1.18 eV higher. Among the states within 0.1 eV of the edge, that vertical distance falls to about 0.87 eV.", "Holes: 4.55 mₑ along a, 81 along b and 100 normal to the ab plane, with a harmonic mean of 12.4. Their density-of-states mass, with all bands and valleys, is 15.1 mₑ. At the edge's own wavevector, the next band of its spin lies 0.97 eV lower. Among the states within 0.1 eV of the edge, that vertical distance falls to about 0.89 eV.", "The gap of these bands, 2.04 eV, is well under HSE06's, 3.58, but HSE06 can overstate the gaps of such compounds, so either may be the nearer.", "The magnetic cell is twice as large as the crystal's primitive cell. That folds the bands, so the next band can be the same one, brought from another wavevector."], "on_the_method": {"known_error": "We have no test on magnets or on bands as narrow as its electrons' and holes', whose masses depend strongly on the functional and the U, and whose real carriers often hop as small polarons."}}, "run_times": {"this_property": ["r²SCAN+U single point with band energies, 5 runs (22 atoms, 256 k-points, spin-polarised): from 23 s (bands at 78 k-points) to 88 s (bands at 294 k-points) on 16 vCPUs, summing to 4.8 min.", "BoltzTraP2, band interpolation and Boltzmann transport (22 atoms, 4 bands, 336 irreducible k-points): 3 s on 4 vCPUs (AMD EPYC).", "Together these used 76 vCPU-minutes."]}}